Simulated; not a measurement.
{"material": "amorphous SiO₂/largely crystalline HfO₂ with an oxide layer of 75% Ta and 25% Mo", "family": "dipole layers between amorphous silica and largely crystalline hafnia", "design": {"dopant": "Mo", "codopant": "Ta", "share": 75}, "added_cations_1e14_per_cm2": {"Mo": 1.81, "Ta": 5.44}, "method": "Learned potentials made this structure. NEP89 quenched the two films, and PET-MAD relaxed them, and then, with every mass set to 25 u, melted the middle of the stack at 5000 K, held it at 3200 K for 4.5 ps, cooled it to 1400 K in 9 ps and then to 100 K, and relaxed it. r²SCAN at 500 eV (PAW, Γ point, dipole correction) then relaxed it for up to 12 steps, towards 0.12 eV/Å. Atoms tagged 0 stayed where the potentials put them, and those tagged 2 moved as one body. The undoped stacks' and crystalline oxides' values were calculated beforehand in the DFT code, with the same PAW files. A threshold shift is the vacuum step of a blank, which is the same stack with a layer of HfO₂, less this stack's.", "check_against_measurements": "This method missed its check: for six elements, differences between mean shifts were 0.32 V off, where 0.25 was allowed and predicting no change gives 0.44. That supports a large change's direction, and not its size. The other quantities are unchecked. No measured shift was compared for Mo.", "limits": "There is no silicon channel, gate metal or fixed charge, and the layer was put at the interface by hand. The potentials have no explicit long-range electrostatics. PET-MAD's energies favour large dipoles more than r²SCAN's do, so it probably exaggerates differences between layers. The slab's free faces can set its gap. The melt's height is fixed by an assumed volume for each oxide, which the added thickness mostly repeats.", "note": "This is one small glass. Its step scatters from glass to glass by 0.6 to 1.2 V, depending on the layer, so only the mean of many is a prediction. A state's shares are as the DFT code divides it among the atoms, and another division would give other shares.", "zero_of_the_shifts": "The blank only adds HfO₂ to HfO₂, which should shift nothing, yet its vacuum step lies 0.26 ± 0.05 V from that of the stack with no layer, for an unknown cause. So the zero of these shifts is unsure by about that much, and those from the blank were mostly more negative than the measured ones.", "threshold_shift_of_all_cells_V": {"mean": -0.332, "standard_error": 0.071, "cells": 123, "mean_from_the_stack_with_no_layer": -0.061}, "r2SCAN": {"vacuum_step_hafnia_less_silica_eV": -0.619, "slab_gap_eV": 1.015, "highest_filled_state_shares": {"O": 0.96, "Si": 0.0, "Hf": 0.04, "Ta": 0.0, "Mo": 0.0}, "lowest_empty_state_shares": {"O": 0.38, "Si": 0.02, "Hf": 0.02, "Ta": 0.02, "Mo": 0.57}, "threshold_shift_V": -0.657, "largest_force_left_eV_per_angstrom": 0.062, "dopants": {"Mo": {"effective_coordination_number": 4.42, "oxygen_bond_angstrom": 1.822, "share_of_its_oxygens_on_Si": 0.2, "share_of_its_oxygens_on_Hf": 0.5}, "Ta": {"effective_coordination_number": 4.69, "oxygen_bond_angstrom": 1.922, "share_of_its_oxygens_on_Si": 0.3, "share_of_its_oxygens_on_Hf": 0.43}}, "Si_O_Si_bridges": 43, "oxygens_on_one_Si": 10, "O_O_bonds": 0}, "structure_from_the_learned_potentials": {"cell_angstrom": [10.5, 10.5, 30.0], "elements": "O O O O O O Si O Si Si Si O O O O O Si Si Si O O O O O O Si Si Si O O O Si O O O O Si O O O O Si O O O O Si Si O O Si Si O O Si O O O O O Si Si Si Si O O O Si O O O Si O O Hf O O Hf Hf Hf O O O Hf O O O O Hf O O O Hf O O Hf O O O O Hf O Hf O O Hf O O O O O O Hf Hf Hf O Hf Hf O O O Hf Hf O Hf O O O Hf O Hf O O O O O O O O Hf Hf O O Hf Ta O O Mo Ta O O O O O O Ta O O O O O Ta O O O Mo O O Ta O O Ta O", "tags": "01000110010010111010110110011101111010000110111101110000110000011010101022221112112112212212212122211122122221112211111112221112121121212122221111111111111111111111111111111", "positions_angstrom": [[2.609, 7.785, 8.281], [7.369, 5.25, 11.456], [5.663, 5.964, 8.498], [4.306, 8.141, 6.333], [8.296, 1.01, 6.17], [9.56, 4.391, 15.08], [9.226, 2.287, 11.36], [8.242, 5.737, 7.493], [5.286, 4.387, 8.432], [0.889, 5.784, 10.989], [10.488, 8.053, 6.447], [6.395, 3.799, 7.423], [3.469, 2.822, 11.579], [2.153, 3.563, 5.713], [5.63, 3.834, 9.927], [1.078, 9.682, 9.605], [4.126, 3.984, 12.563], [8.825, 5.439, 6.007], [1.276, 8.143, 9.124], [3.838, 4.085, 7.77], [4.394, 1.164, 9.878], [4.064, 5.653, 12.362], [0.274, 1.742, 6.003], [7.628, 2.556, 11.164], [5.335, 8.211, 12.21], [6.728, 1.001, 6.5], [0.624, 3.317, 6.247], [3.765, 1.227, 11.367], [7.803, 7.073, 9.712], [9.756, 0.813, 10.826], [6.477, 1.127, 8.128], [5.601, 0.308, 9.233], [9.796, 5.895, 11.007], [6.4, 10.064, 10.457], [5.699, 3.638, 12.539], [6.797, 8.0, 7.517], [0.734, 3.369, 9.371], [1.538, 8.068, 5.929], [9.853, 0.628, 8.198], [2.889, 5.972, 6.258], [6.051, 10.086, 6.076], [4.186, 7.231, 12.902], [1.316, 1.843, 9.486], [4.785, 4.361, 5.353], [3.377, 3.542, 13.914], [1.518, 4.629, 10.034], [2.562, 2.289, 14.591], [0.262, 0.577, 9.543], [9.567, 6.902, 5.709], [9.865, 3.309, 10.252], [5.902, 9.746, 11.974], [8.322, 6.518, 11.133], [9.976, 4.324, 5.677], [4.895, 9.647, 8.398], [7.15, 6.618, 8.31], [6.222, 2.207, 5.516], [1.335, 5.346, 12.511], [1.377, 7.225, 10.453], [7.487, 4.775, 5.244], [0.604, 3.731, 7.802], [3.409, 4.463, 6.236], [5.507, 8.925, 7.079], [6.265, 3.812, 5.802], [6.63, 3.834, 11.23], [2.475, 0.292, 11.705], [0.049, 7.833, 8.099], [9.606, 2.496, 12.925], [2.859, 7.511, 6.698], [7.199, 9.958, 12.965], [9.984, 9.557, 6.098], [1.542, 1.115, 13.969], [9.77, 0.587, 6.591], [8.819, 3.719, 22.742], [1.826, 8.97, 22.749], [7.069, 10.384, 23.227], [3.569, 1.324, 24.756], [1.85, 7.639, 17.622], [3.848, 6.292, 19.198], [3.247, 1.029, 19.552], [5.321, 2.471, 24.33], [10.07, 6.614, 14.16], [8.432, 0.089, 18.878], [3.574, 9.015, 24.707], [8.783, 9.309, 20.297], [1.951, 5.405, 19.186], [1.822, 6.248, 22.939], [7.072, 6.574, 24.751], [3.66, 5.121, 21.086], [7.071, 5.133, 23.226], [1.822, 3.72, 22.745], [0.427, 4.181, 17.486], [5.324, 3.717, 22.743], [3.57, 10.383, 23.231], [6.971, 9.85, 21.09], [8.821, 8.968, 22.745], [0.25, 6.427, 18.585], [0.072, 6.574, 24.754], [5.32, 0.996, 22.942], [7.071, 1.325, 24.752], [8.088, 7.762, 19.34], [7.701, 1.831, 18.309], [9.207, 5.519, 19.479], [8.82, 2.471, 24.327], [3.572, 3.766, 24.701], [4.101, 9.339, 16.51], [1.823, 7.719, 24.331], [1.821, 0.998, 22.941], [0.07, 1.326, 24.754], [3.573, 6.572, 24.752], [3.675, 2.588, 20.775], [0.189, 7.887, 19.915], [3.564, 10.256, 21.154], [0.071, 10.385, 23.23], [3.571, 5.133, 23.225], [1.64, 9.063, 20.584], [6.889, 2.276, 20.288], [5.456, 3.606, 20.62], [10.051, 2.045, 14.861], [2.054, 6.165, 15.29], [0.139, 4.435, 21.145], [8.375, 7.747, 12.215], [5.322, 7.72, 24.327], [1.821, 2.471, 24.329], [0.07, 9.016, 24.705], [7.205, 6.006, 19.008], [1.833, 10.288, 19.079], [5.629, 7.283, 19.648], [8.821, 0.995, 22.939], [2.027, 3.953, 20.652], [5.319, 8.968, 22.742], [5.202, 9.062, 20.485], [7.062, 4.968, 21.056], [5.322, 6.245, 22.937], [1.641, 2.505, 19.238], [7.069, 9.017, 24.702], [0.017, 10.182, 21.169], [7.071, 3.768, 24.703], [9.589, 2.342, 19.324], [0.068, 3.767, 24.7], [0.071, 5.135, 23.227], [8.822, 7.72, 24.33], [8.822, 6.247, 22.94], [9.733, 6.641, 16.893], [8.757, 3.836, 20.496], [8.68, 6.08, 15.439], [4.427, 7.119, 14.535], [4.27, 6.654, 17.117], [8.749, 9.137, 13.532], [4.655, 0.659, 16.879], [7.14, 6.159, 16.933], [6.425, 1.121, 16.852], [9.118, 2.17, 16.73], [5.246, 4.826, 19.04], [7.038, 5.889, 14.454], [5.171, 4.212, 15.832], [0.843, 5.233, 14.322], [0.972, 1.499, 16.614], [2.843, 8.137, 12.664], [3.901, 1.979, 17.915], [9.298, 0.146, 14.408], [1.992, 9.046, 14.938], [2.927, 7.858, 16.178], [8.317, 8.21, 14.923], [4.848, 10.328, 18.885], [1.255, 3.308, 14.928], [0.312, 2.524, 17.897], [3.312, 7.882, 20.298], [7.672, 3.899, 18.612], [1.797, 9.684, 13.163], [0.075, 9.169, 12.777], [3.68, 1.434, 15.375], [5.581, 5.88, 15.752], [4.867, 0.453, 12.354]]}, "structure_after_r2SCAN": {"cell_angstrom": [10.5, 10.5, 30.0], "elements": "O O O O O O Si O Si Si Si O O O O O Si Si Si O O O O O O Si Si Si O O O Si O O O O Si O O O O Si O O O O Si Si O O Si Si O O Si O O O O O Si Si Si Si O O O Si O O O Si O O Hf O O Hf Hf Hf O O O Hf O O O O Hf O O O Hf O O Hf O O O O Hf O Hf O O Hf O O O O O O Hf Hf Hf O Hf Hf O O O Hf Hf O Hf O O O Hf O Hf O O O O O O O O Hf Hf O O Hf Ta O O Mo Ta O O O O O O Ta O O O O O Ta O O O Mo O O Ta O O Ta O", "tags": "01000110010010111010110110011101111010000110111101110000110000011010101022221112112112212212212122211122122221112211111112221112121121212122221111111111111111111111111111111", "positions_angstrom": [[2.609, 7.785, 8.281], [7.339, 5.259, 11.452], [5.663, 5.964, 8.498], [4.306, 8.141, 6.333], [8.296, 1.01, 6.17], [9.446, 4.488, 15.001], [9.164, 2.309, 11.32], [8.242, 5.737, 7.493], [5.286, 4.387, 8.432], [0.846, 5.806, 10.981], [10.488, 8.053, 6.447], [6.395, 3.799, 7.423], [3.438, 2.882, 11.505], [2.153, 3.563, 5.713], [5.602, 3.841, 9.924], [1.068, 9.694, 9.597], [4.06, 4.064, 12.493], [8.825, 5.439, 6.007], [1.272, 8.156, 9.118], [3.838, 4.085, 7.77], [4.369, 1.199, 9.821], [4.021, 5.73, 12.252], [0.274, 1.742, 6.003], [7.56, 2.56, 11.149], [5.28, 8.278, 12.149], [6.728, 1.001, 6.5], [0.624, 3.317, 6.247], [3.729, 1.287, 11.305], [7.792, 7.085, 9.705], [9.711, 0.83, 10.811], [6.477, 1.127, 8.128], [5.583, 0.327, 9.219], [9.755, 5.909, 11.016], [6.39, 10.113, 10.441], [5.628, 3.69, 12.531], [6.797, 8.0, 7.517], [0.69, 3.377, 9.37], [1.538, 8.068, 5.929], [9.853, 0.628, 8.198], [2.889, 5.972, 6.258], [6.051, 10.086, 6.076], [4.104, 7.308, 12.804], [1.286, 1.86, 9.503], [4.785, 4.361, 5.353], [3.243, 3.649, 13.813], [1.46, 4.636, 10.038], [2.452, 2.364, 14.468], [0.242, 0.587, 9.552], [9.567, 6.902, 5.709], [9.788, 3.315, 10.19], [5.853, 9.805, 11.943], [8.283, 6.533, 11.134], [9.976, 4.324, 5.677], [4.895, 9.647, 8.398], [7.15, 6.618, 8.31], [6.222, 2.207, 5.516], [1.314, 5.401, 12.491], [1.345, 7.235, 10.436], [7.487, 4.775, 5.244], [0.604, 3.731, 7.802], [3.409, 4.463, 6.236], [5.507, 8.925, 7.079], [6.265, 3.812, 5.802], [6.584, 3.851, 11.237], [2.436, 0.362, 11.62], [0.049, 7.833, 8.099], [9.542, 2.561, 12.868], [2.859, 7.511, 6.698], [7.138, 10.017, 12.94], [9.984, 9.557, 6.098], [1.456, 1.177, 13.847], [9.77, 0.587, 6.591], [8.678, 3.913, 22.606], [1.686, 9.164, 22.613], [6.929, 10.578, 23.091], [3.429, 1.518, 24.62], [1.756, 7.81, 17.532], [3.707, 6.471, 19.099], [3.125, 1.212, 19.409], [5.18, 2.665, 24.194], [9.991, 6.67, 14.054], [8.3, 0.263, 18.746], [3.434, 9.209, 24.571], [8.643, 9.488, 20.171], [1.802, 5.559, 19.054], [1.682, 6.442, 22.803], [6.932, 6.769, 24.615], [3.518, 5.311, 20.948], [6.93, 5.328, 23.09], [1.681, 3.914, 22.608], [0.309, 4.236, 17.36], [5.184, 3.911, 22.607], [3.43, 10.577, 23.094], [6.829, 10.028, 20.949], [8.68, 9.162, 22.609], [0.121, 6.606, 18.492], [-0.068, 6.769, 24.617], [5.179, 1.191, 22.805], [6.931, 1.519, 24.616], [7.95, 7.949, 19.197], [7.547, 1.998, 18.198], [9.079, 5.707, 19.36], [8.68, 2.666, 24.191], [3.432, 3.96, 24.565], [4.012, 9.445, 16.363], [1.683, 7.913, 24.195], [1.681, 1.192, 22.805], [-0.07, 1.52, 24.618], [3.433, 6.767, 24.616], [3.55, 2.779, 20.619], [0.051, 8.083, 19.786], [3.429, 10.45, 21.01], [-0.069, 10.579, 23.094], [3.431, 5.328, 23.089], [1.501, 9.264, 20.454], [6.712, 2.427, 20.15], [5.327, 3.79, 20.496], [9.926, 2.112, 14.828], [1.939, 6.263, 15.256], [0.006, 4.613, 21.006], [8.302, 7.776, 12.194], [5.182, 7.914, 24.191], [1.681, 2.665, 24.193], [-0.07, 9.21, 24.569], [7.076, 6.182, 18.906], [1.706, 10.479, 18.94], [5.483, 7.461, 19.536], [8.681, 1.189, 22.803], [1.891, 4.128, 20.528], [5.179, 9.163, 22.606], [5.064, 9.238, 20.372], [6.932, 5.148, 20.92], [5.182, 6.44, 22.801], [1.484, 2.641, 19.169], [6.928, 9.211, 24.566], [-0.12, 10.384, 21.024], [6.931, 3.962, 24.567], [9.43, 2.504, 19.219], [-0.072, 3.961, 24.564], [-0.069, 5.329, 23.09], [8.682, 7.914, 24.194], [8.682, 6.441, 22.803], [9.638, 6.747, 16.777], [8.639, 4.018, 20.373], [8.573, 6.186, 15.335], [4.314, 7.196, 14.434], [4.158, 6.766, 17.003], [8.695, 9.193, 13.472], [4.552, 0.771, 16.764], [7.03, 6.284, 16.821], [6.303, 1.279, 16.712], [8.963, 2.294, 16.627], [5.113, 5.011, 18.92], [6.925, 5.985, 14.352], [5.061, 4.306, 15.705], [0.759, 5.296, 14.285], [0.78, 1.546, 16.513], [2.771, 8.218, 12.554], [3.738, 2.114, 17.732], [9.259, 0.185, 14.343], [1.874, 9.127, 14.823], [2.828, 7.968, 16.082], [8.247, 8.28, 14.873], [4.723, 10.493, 18.739], [1.142, 3.357, 14.837], [0.184, 2.599, 17.82], [3.165, 8.067, 20.177], [7.54, 4.072, 18.5], [1.702, 9.759, 13.063], [-0.015, 9.213, 12.655], [3.585, 1.513, 15.225], [5.474, 5.972, 15.657], [4.823, 0.519, 12.302]]}, "run_times": ["melt and quench of 2 cells with the learned potential PET-MAD, 64 runs (173 atoms): 2,261 to 5,002 s each on 4 vCPUs (AMD EPYC, Intel Xeon).", "r²SCAN relaxation, 128 runs (173 atoms): 143 to 1,154 s each on 16 vCPUs (AMD EPYC, Intel Xeon).", "HSE06 single point, 4 runs (173 atoms): 465 to 1,065 s each on 16 vCPUs (AMD EPYC, Intel Xeon)."]}